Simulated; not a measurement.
{"formula": "C16H14ClNO3S", "space_group": "P1", "property": "refractive index and optical absorption", "method": {"name": "r²SCAN+rVV10 by independent particles, moved to HSE06's gap, without excitons, local fields, phonons or spin–orbit coupling", "program": "dft", "known_error": "In our tests on three crystals of molecules or rare-gas atoms the refractive index was 6 to 9% too high, partly because their relaxed cells are denser than the measured ones."}, "notes": ["Local fields, which are strong in a molecule or a molecular ion, would lower the index most along its bonds, and can halve the birefringence, though they hardly changed a carbonate's.", "The onsets rest on HSE06's gap, which is too narrow in such crystals, and leave out excitons, which lower a real edge and so take back much of that error, or reverse it. In our two tests, that gap lay 0.3 and 0.4 eV above the measured edge of absorption.", "Coordinates of k are in the reciprocal axes of the conventional cell.", "The remaining notes are on the crystal's structure and ground state.", "In a crystal of molecules, the gap in r²SCAN+rVV10 was typically 35 to 45% narrower than by G₀W₀ in our tests."], "values": {"refractive_index_at_long_wavelengths": 1.89, "electronic_permittivity": 3.56, "refractive_index_at_589_nm": 1.99, "refractive_index_at_589_nm_by_polarisation": {"at 28° from a": 1.56, "at 38° from b": 1.99, "at 33° from c": 2.35}, "birefringence_at_long_wavelengths": 0.611, "birefringence_at_589_nm": 0.784, "abbe_number": 9.4, "onset_of_direct_absorption_at_1_per_μm_eV": 3.4, "onset_above_band_gap_eV": 0.12, "onset_of_direct_absorption_at_10_per_μm_eV": 3.4, "direct_absorption_at_589_nm_per_μm": 0, "efficiency_of_an_ideal_solar_cell_0.5_μm_thick_by_direct_absorption_percent": 1.6}, "structure": {"cell": {"a": 3.968, "b": 7.446, "c": 12.333, "alpha": 97.1, "beta": 92.77, "gamma": 99.51}, "sites": [["C", "1a", 0, 0, 0], ["C", "1a", 0.0004, 0.2861, 0.3963], ["C", "1a", 0.2026, 0.1301, 0.5183], ["C", "1a", 0.1903, 0.2931, 0.5891], ["C", "1a", 0.3136, 0.9825, 0.5606], ["C", "1a", 0.2925, 0.3115, 0.6997], ["C", "1a", 0.4068, 1.0029, 0.6715], ["C", "1a", 0.4012, 0.1646, 0.7417], ["C", "1a", 0.4786, 0.8108, 0.2659], ["C", "1a", 0.6651, 0.5428, 0.1838], ["C", "1a", 0.7179, 0.4328, 0.0876], ["C", "1a", 0.7465, 0.4921, 0.2855], ["C", "1a", 0.844, 0.2688, 0.0943], ["C", "1a", 0.9147, 0.5357, 0.9255], ["C", "1a", 0.8838, 0.3322, 0.2912], ["C", "1a", 0.9272, 0.2186, 0.1958], ["H", "1a", 0.0161, 0.9454, 0.9149], ["H", "1a", 0.0284, 0.4163, 0.8978], ["H", "1a", 0.0339, 0.096, 0.2027], ["H", "1a", 0.1097, 0.6392, 0.9737], ["H", "1a", 0.2542, 0.0235, 0.0429], ["H", "1a", 0.3234, 0.856, 0.5081], ["H", "1a", 0.2865, 0.4377, 0.7528], ["H", "1a", 0.2914, 0.7353, 0.3134], ["H", "1a", 0.3749, 0.9245, 0.238], ["H", "1a", 0.4827, 0.1753, 0.8277], ["H", "1a", 0.7161, 0.8659, 0.3163], ["H", "1a", 0.7041, 0.5764, 0.3599], ["H", "1a", 0.8114, 0.5913, 0.8559], ["H", "1a", 0.8232, 0.9032, 0.0393], ["O", "1a", 0.5382, 0.6967, 0.1695], ["O", "1a", 0.6309, 0.4847, 0.9896], ["O", "1a", 0.8765, 0.1688, 0.997], ["N", "1a", 0.0979, 0.1314, 0.4109], ["S", "1a", 0.0385, 0.4485, 0.5149], ["Cl", "1a", 0.5342, 0.8179, 0.7264]], "relaxed_in": "r²SCAN+rVV10", "starting_structure": "a measured one from the Crystallography Open Database"}, "ground_state": {"method": "r²SCAN+rVV10", "program": "dft", "energy_above_hull_meV_per_atom": 275, "magnetic_order": "none"}, "notes_on_the_results": {"notes": ["Every transition is moved up by 0.70 eV, which makes the least direct gap 3.40 eV, as in HSE06. The band gap in HSE06 is 3.29 eV, and without phonons nothing is absorbed between the two.", "The transition across r²SCAN+rVV10's least direct gap, at the zone-boundary point k = (0, 0.5, 0), is allowed: its Kane energy 2|p|²/m is 1.41 eV, as a mean over polarisations.", "Some polarisation reaches 1 per μm at 3.40 eV, and at 4.99 eV all of them do, a spread of 1.59 eV. The first polarisation lies at 42° from c and the last at 23° from a, 77° apart.", "Up to 10 eV, the mean ε₂, smoothed by 0.1 eV, has 5 peaks, of which the lowest in energy and the most prominent are 7.0 at 3.5 eV, 1.7 at 4.4 eV, 4.4 at 5.5 eV and 1.5 at 7.0 eV.", "The remaining notes are on the crystal's structure and ground state.", "Its volume ends 7% smaller than in the measured structure from which it began. The calculation leaves out thermal and zero-point expansion."]}, "run_times": {"this_property": ["HSE06 single point with band energies (36 atoms, 30 k-points, bands at 7 k-points): 71 s on 16 vCPUs (Intel Xeon).", "r²SCAN+rVV10 single point with independent-particle optics (36 atoms, 48 k-points, 12-point k-mesh for the optics, 144 bands, k·p interpolation between the k-points): 65 s on 16 vCPUs (Intel Xeon).", "r²SCAN+rVV10 single point with independent-particle optics (36 atoms, 48 k-points, 1 k-point for the optics, 51 empty bands): 31 s on 16 vCPUs (Intel Xeon).", "Together these used 45 vCPU-minutes."]}}